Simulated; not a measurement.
{"formula": "CaAuSi", "space_group": "Pnma", "property": "plasma frequency and Fermi velocity", "method": {"name": "r²SCAN", "program": "The DFT code and BoltzTraP2 26.3.1", "known_error": "In our tests on 28 metals, its plasma frequencies missed the measured ones by 13% in the median and were mostly too high, most of all in the magnets Fe and FeSn, at 1.7 and 2.6 times the measured."}, "notes": ["BoltzTraP2 interpolated the bands from 1001 irreducible k-points. The sums over the Fermi surface are at 300 K, without spin–orbit coupling. The plasma frequency is Drude's, unscreened. All electrons are taken to have one mean free path λ, which isn't calculated. Correlations that make electrons heavier are left out."], "values": {"plasma_frequency_eV": 4.13, "rms_fermi_velocity_1e5_m_per_s": 5.79, "resistivity_times_mean_free_path_1e-16_ohm_m2": 17.8, "lowest_plasma_frequency_eV": 3.26, "highest_plasma_frequency_eV": 5.06, "resistivity_times_mean_free_path_along_best_axis_1e-16_ohm_m2": 11.4, "resistivity_times_mean_free_path_along_worst_axis_1e-16_ohm_m2": 27.3}, "structure": {"cell": {"a": 7.236, "b": 4.387, "c": 7.586}, "sites": [["Ca", "4c", -0.0001, 0.25, 0.2014], ["Au", "4c", 0.1954, 0.25, 0.5833], ["Si", "4c", 0.3087, 0.25, 0.9103]], "relaxed_in": "r²SCAN", "starting_structure": "a calculated one from the Open Quantum Materials Database"}, "ground_state": {"method": "r²SCAN", "program": "dft", "energy_above_hull_meV_per_atom": 42, "magnetic_order": "none"}, "notes_on_the_results": {"notes": ["The plasma frequency is 5.06 eV along b, 3.88 along c and 3.26 along a, with a root mean square of 4.13. On their own k-mesh, these sums have 0.39 states per eV and atom at the Fermi level.", "The resistivity times λ is 11.4 × 10⁻¹⁶ Ω m² along b, 22.5 along c and 27.3 along a, with a harmonic mean of 17.8.", "The remaining notes are on the crystal's structure and ground state.", "The crystal lies 42 meV per atom above another structure of this formula, one from OQMD in space group Imm2."]}, "run_times": {"this_property": ["r²SCAN single point with band energies, 7 runs (12 atoms, 180 k-points): from 11 s (bands at 160 k-points) to 38 s (bands at 1,001 k-points) on 16 vCPUs (Intel Xeon), summing to 2.5 min.", "BoltzTraP2, band interpolation and Boltzmann transport, 4 runs (12 atoms, 6 bands): from 5 s (69 irreducible k-points) to 11 s (1,001 irreducible k-points) on 4 vCPUs (AMD EPYC), summing to 32 s.", "Together these used 43 vCPU-minutes."]}}